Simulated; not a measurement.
{"formula": "ZrTiCSe", "space_group": "P-3m1", "property": "optical response and colour of a metal", "method": {"name": "r²SCAN", "program": "dft", "known_error": "In our tests on 21 metals, its reflectance near 633 nm missed the measured one by 4 percentage points in the median, but by 19 to 28 in copper, TiN and AuAl₂, and in an earlier test by 38 in VN."}, "notes": ["The spectrum is that of independent particles, without local fields or spin–orbit coupling. The free electrons' damping isn't calculated, but taken as 0.1 eV. The transitions between bands are smeared by 0.1 eV, and their lifetimes, which would smooth peaks and dips, are left out.", "A reflectance is a flat surface's at normal incidence, and the colour is that of its mirror reflection in daylight. They and ε are means over polarisations. The film is free-standing and has that mean ε, and the sunlight is AM1.5G. The sphere is far smaller than the wavelength, and a value for a range is a mean over photon energy. The dip is the lowest clear local minimum from 390 to 750 nm, and its place is only rough.", "The lowest plasmon is taken as the first energy at which ε₁ rises through zero with an ε₂ under 2, or under 5 if that zero is sharp. The strongest peak of energy loss can lie far higher. Over 8 eV ε₁ often grazes zero, so the plasmon can be many eV wide, and another zero could have counted. Its energy hasn't been tested against measurement."], "structure": {"cell": {"a": 3.384, "c": 12.089}, "sites": [["Zr", "2d", "1/3", "2/3", 0.1023], ["Ti", "2d", "1/3", "2/3", 0.4132], ["C", "1a", 0, 0, 0], ["C", "1b", 0, 0, 0.5], ["Se", "2d", "1/3", "2/3", 0.7353]], "relaxed_in": "r²SCAN", "starting_structure": "a calculated one from the Open Quantum Materials Database"}, "values": {"unscreened_plasma_energy_of_free_electrons_eV": 2.56, "least_unscreened_plasma_energy_over_polarisations_eV": 1.98, "polarisation_of_plasmon_and_onset": "across c", "lowest_plasmon_eV": 20.61, "interband_onset_eV": null, "reflectance_percent": {"450 nm": 33, "550 nm": 41, "633 nm": 48, "650 nm": 48}, "permittivity_at_633_nm": {"ε1": 1.7, "ε2": 12}, "dip_in_reflectance": {"wavelength_nm": 400, "reflectance_percent": 33}, "interband_ε2": {"0.5 eV": 51, "0.75 eV": 42, "1 eV": 34, "1.25 eV": 28, "1.5 eV": 18, "2 eV": 12, "3 eV": 9.2, "5 eV": 11}, "colour_CIELAB": {"L*": 71, "a*": 4, "b*": 11, "C*": 11}, "sunlight_absorbed_by_an_opaque_piece_percent": 49, "daylight_through_a_10_nm_film_percent": 39, "width_of_hyperbolic_range_eV": 0.0, "absorption_of_a_small_sphere_in_water_um2_per_um3": {"400 to 700 nm": 18, "700 to 1350 nm": 6.3}, "mean_interband_ε2_from_800_to_2500_nm": 34}, "ground_state": {"method": "r²SCAN", "program": "dft", "energy_above_hull_meV_per_atom": 29, "magnetic_order": "none"}, "notes_on_the_results": {"notes": ["The free electrons' plasma energy is 2.56 eV (2.8 across c and 2.0 along c). The plasmon is given for light polarised across c, where the crystal conducts best. That polarisation's ε₁ first rises through zero at 2.33 eV, but with an ε₂ of 7.2 that is too damped to count as a plasmon. The lowest zero that is sharp, or has little loss, is the plasmon at 20.61 eV.", "Up to 8 eV, the mean ε₂ of the transitions between bands has a local peak of 13 at 4.8 eV. For light polarised across c, the ε₂ of the transitions between bands is already over 1 at 0.3 eV, the lowest energy that is looked at, so no onset is given. A clear window, in which it stays under 1 just above the plasmon, is looked for only where the plasmon lies under 5 eV.", "At 633 nm, by axis, ε is −3.0 + 11i across c and 11 + 14i along c. Depending on the polarisation, it reflects 50% across c and 42% along c, a contrast of 8 points.", "Between 0.5 and 5 eV, a small sphere of it in water absorbs with its most prominent peak at 2.35 eV, where its cross-section for each volume is 22 μm² per μm³ and ε is 0.15 + 7.1i for the polarisation that absorbs most. By 5 eV that cross-section has risen further, to 44. The sphere's plasmon needs ε₁ near −3.5 and a small ε₂.", "From 0.39 eV to 2.33 eV, ε₁ is negative for one polarisation and positive for another, and that is the widest of several such stretches. But to count as hyperbolic it has to be larger in size than ε₂ in both, and no such range is 0.05 eV wide. Within that stretch it comes nearest at 1.66 eV, where ε is −6.6 + 14i across c and 6.9 + 14i along c."]}, "run_times": {"this_property": ["r²SCAN single point with independent-particle optics (8 atoms, 676 k-points, 102 bands, k·p interpolation between the k-points): 1.8 min on 4 vCPUs (Intel Xeon)."]}}